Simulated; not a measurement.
{"defect": "a vacancy of O", "place": "5.4 Å into the amorphous SiO₂ from interface 1, GaN(1-100) under SiO₂", "stack": "SiO₂ on GaN(1-100)", "series": ["the O vacancy in a stack of SiO₂ on GaN(1-100), by its depth at interface 1, GaN(1-100) under SiO₂"], "model": "The clean cell has 269 atoms and is 12.7 × 10.4 Å in the plane. It repeats 13 Å of GaN and 12 Å of amorphous SiO₂, with no vacuum. In the plane the GaN has r²SCAN's lattice constant (a = 3.184 Å). The film is one small, fully bonded network of about 2.2 g/cm³, which stands in for the glass. Each face has seven Ga–O and seven N–Si bonds to the film. The cell is one of 48 networks that were annealed by switching bonds under a model of springs, with four H atoms on chosen sorts of site. The learned potential PET-MAD relaxed the lowest, and r²SCAN chose among eight for a low energy, a clean gap, a small field in the channel and a usual density. The cell was aged until 47 anneals and pushes with PET-MAD proposed nothing that r²SCAN put 0.01 eV lower. r²SCAN then relaxed its atoms and its period. A real interface has many local structures, and this is only one.", "method": "Plane-wave PAW DFT in our DFT code, with waves that fade out about a cutoff of 510 eV and end at 561, the one k-point (¼, ¼, ¼) and 0.01 eV of Gaussian smearing. The meta-GGA r²SCAN and the screened hybrid HSE06 each relaxed all the atoms, at a fixed lattice. The learned potential PET-MAD, which knows no charge, relaxed 48 starts near this site and proposed 14 forms. Rough neutral single points, and then the relaxed states' orbitals, suggested which charges could be stable with the Fermi level between about -1.1 and 4.8 eV on HSE06's scale below. No charge past ±4 was tried, nor past ±2 in a cell that differs from the clean one only by an O atom or an added H. r²SCAN relaxed the likeliest forms, and some that were built by rule, with the charge +2, +1 or 0. In each charge that it held, it also relaxed any new form among the lowest two that another learned potential found from those forms and 32 or more distortions. That search had two rounds, whose starts and forms are counted together, repeats included. The second had more and other distortions, and handed up to twice as many forms to r²SCAN. HSE06 relaxed the lowest of them and further starts, with the charge +2, +1 or 0. Each charge's lowest state was then solved again, in every functional, with a free spin and a search for lower electronic states. A charge counts only if it stays at the defect. Its periodic images are removed by this study's own solution of Komsa and Pasquarello's model, with a Gaussian charge and a fitted dipole between layers of calculated permittivity, lined up at the far atoms. As a check, HSE06 relaxed each state again in a cell of twice the area, without that search. A layer's band edges are calculated apart, in the same functional on a k-mesh, and lined up by the potential at its inner atoms. They are the bulk material's, and lack a thin layer's confinement, though a monolayer's are those of the lone sheet. A crystal's have r²SCAN's shift from spin–orbit coupling, which nothing else has, and a glass's lie in the tails of its bands. No energy has vibrations or temperature.", "known_errors": "Against 10 measured levels of dangling bonds at Si and SiC under SiO₂, HSE06 was 0.58 eV off on average (28% of the gap). That failed our check, as it did no better between like cases than predicting no change. On Si its +1/0 levels were on average 0.31 eV too low (28%), and its 0/−1 levels 0.13 eV too high (12%). On SiC those of a C adatom over a second-layer C, which may not be the measured centre, were 2.01 eV too high (62%). On the hollow site, which was tried afterwards, its +1/0 level was 0.43 eV too low (13%), and its 0/−1 level 0.92 eV too high (28%). Against 46 measured levels of main-group defects in bulk crystals, placed in the middle of such stacks' channels, HSE06 gave a value for 43, and was 0.13 eV off on average (7% of the gap). That missed our marks, but beat predicting no change between like cases. Against 24 measured levels of transition metals placed likewise, HSE06 was 0.18 eV off on average (13% of the gap). That passed our check. Against 9 measured levels in insulators, which are less surely assigned, HSE06 gave a value for 7, and was 0.54 eV off on average (8% of the insulator's calculated gap), mostly too low. That missed our marks, but beat predicting no change between like cases. Against 36 measured valence offsets at insulators, HSE06 was 0.73 eV off on average (36% of their size), mostly too low. That missed our marks, but beat predicting no change between like cases. HSE06's isotropic hyperfine couplings were a median of 22% from 9 measured ones. That missed our marks, but beat predicting no change between like cases. A 4×4 k-mesh moved r²SCAN's formation energies of seven defects by up to 0.03 eV (about 1%) in a stack on Si that is 12 Å wide, and a Si vacancy's by 0.18 eV (about 5%) in one of 11 Å. The search for forms had one round unless the method says two, and it can miss a lower one, above all in a glass. After one round, a harder search put some charge over 0.1 eV lower in r²SCAN in 18 of 70 random defects, by 0.55 eV on average (19% of those formation energies) and up to 1.3. After two, a third round did so in 8 of 50 others, by 0.47 eV on average (23% of those formation energies) and up to 1.0. A state with fewer than two unpaired electrons had our DFT code's light search for lower electronic states, and its standard one lowered none of 180 such states. In 139 defects, VASP's r²SCAN levels on the same structures differed by 0.02 eV on average (0.8% of the first layer's HSE06 gap).", "notes": ["The defect may have further levels in its own layer's wider gap, since a charge whose orbital lies in the bands of GaN can't be kept on it here."], "conventions": "Edges, levels and orbitals count from each functional's own valence edge of GaN, where that layer comes nearest to the defect. A formation energy has the Fermi level there, and exchanges atoms with O₂ molecules. Atoms keep their numbers in the clean stack. The near atoms' places count from the defect's centre, with z across the layers. Each is at its periodic image nearest that, so a bond may cross the cell's edge. An IAO charge is an atom's charge in our DFT code's intrinsic atomic orbitals. A distortion includes any shift of whole layers against each other, which so small a cell can exaggerate.", "the_site_in_the_clean_stack_in_HSE06": {"atoms": [{"atom": "O216", "bonds_angstrom": ["Si 1.580", "Si 1.601"], "bond_angles_degrees": [160.2], "iao_charge": -0.93}], "distances_between_its_neighbours_angstrom": [3.13]}, "band_edges_eV": {"HSE06": {"GaN": {"valence": 0.0, "conduction": 3.21}, "amorphous SiO₂": {"valence": -1.06, "conduction": 6.41}}, "HISS": {"GaN": {"valence": 0.0, "conduction": 4.06}, "amorphous SiO₂": {"valence": -1.31, "conduction": 7.23}}, "TASK": {"GaN": {"valence": 0.0, "conduction": 3.11}, "amorphous SiO₂": {"valence": -0.9, "conduction": 7.6}}, "r²SCAN": {"GaN": {"valence": 0.0, "conduction": 2.36}, "amorphous SiO₂": {"valence": -0.78, "conduction": 5.58}}, "G₀W₀ from HSE06, in the bulk crystal, on HSE06's scale, with no like correction to the defect's levels": {"known_error": "G₀W₀'s edges aren't shown to be better than the hybrids'. It has no vertex terms or vibrations, its gap of Si is 1.41 eV, or 26% over the 1.12 measured at room temperature, and a start from r²SCAN made seven crystals' gaps 6 to 15% narrower.", "GaN": {"valence": -0.8, "conduction": 3.11}}}, "lowest held charges as the Fermi level rises through the gap of GaN": {"HSE06": ["+2", "0"], "HISS": ["+2", "0"], "TASK": ["+2", "0"], "r²SCAN": ["+2", "0"]}, "charge_transition_levels": [{"charges": "+2/+1", "eV": {"HSE06": 1.65, "HISS": 2.04, "TASK": 1.29, "r²SCAN": 0.92}, "against GaN": {"in the gap": ["HSE06", "HISS", "TASK", "r²SCAN"]}, "in_HSE06": {"both_charges_can_be_the_lowest": false, "mass_weighted_distortion_angstrom_root_u": 8.4, "note": "The two charges differ in their bonds, so the distortion and any relaxation energy include that rebonding, which may have a barrier.", "from the edges of GaN, eV": {"over_valence": 1.65, "under_conduction": 1.56}, "from the edges of amorphous SiO₂, eV": {"over_valence": 2.72, "under_conduction": 4.76}, "eV in a cell of twice the area": 1.78}}, {"charges": "+2/0", "eV": {"HSE06": 0.9, "HISS": 1.29, "TASK": 0.55, "r²SCAN": 0.3}, "against GaN": {"in the gap": ["HSE06", "HISS", "TASK", "r²SCAN"]}, "in_HSE06": {"both_charges_can_be_the_lowest": true, "mass_weighted_distortion_angstrom_root_u": 9.6, "note": "The two charges differ in their bonds, so the distortion and any relaxation energy include that rebonding, which may have a barrier.", "from the edges of GaN, eV": {"over_valence": 0.9, "under_conduction": 2.31}, "from the edges of amorphous SiO₂, eV": {"over_valence": 1.96, "under_conduction": 5.51}, "eV in a cell of twice the area": 0.97}}, {"charges": "+1/0", "eV": {"HSE06": 0.14, "HISS": 0.54, "TASK": -0.2, "r²SCAN": -0.32}, "against GaN": {"in the gap": ["HSE06", "HISS"], "under the valence edge": ["TASK", "r²SCAN"]}, "in_HSE06": {"both_charges_can_be_the_lowest": false, "mass_weighted_distortion_angstrom_root_u": 2.3, "from the edges of GaN, eV": {"over_valence": 0.14, "under_conduction": 3.07}, "from the edges of amorphous SiO₂, eV": {"over_valence": 1.21, "under_conduction": 6.26}, "at the fixed atoms of charge +1": {"vertical_level_eV": 2.21, "relaxation_energy_eV": 2.07}, "eV in a cell of twice the area": 0.17}}], "U = E(q+1) + E(q−1) − 2E(q), in eV, by q": {"+1": {"HSE06": -1.51, "HISS": -1.5, "TASK": -1.49, "r²SCAN": -1.23}}, "charge_states": [{"charge": "+2", "formation_energy_eV": {"HSE06": 3.16, "HISS": 2.79, "r²SCAN": 4.52}, "in_HSE06": {"net_spin_moment_mu_B": 0, "atoms": [{"atom": "Si166", "bonds_angstrom": {"O249": 1.566, "O251": 1.572, "O241": 1.621, "O243": 1.755}, "bond_angles_degrees": [88.6, 109.9, 110.8, 111.7, 116.6, 116.8], "iao_charge": 1.82, "iao_charge_in_the_clean_stack": 1.83}, {"atom": "Si176", "bonds_angstrom": {"O265": 1.56, "O255": 1.56, "O245": 1.567}, "bond_angles_degrees": [117.7, 118.5, 123.7], "iao_charge": 1.92, "iao_charge_in_the_clean_stack": 1.86}], "distances_across_the_defect_angstrom": {"Si166–Si176": 4.42}, "new_bonds_angstrom": {"Si166–O243": 1.75}, "largest_move_of_a_host_atom_angstrom": {"within 5 Å": 0.95, "beyond": 0.31}, "localised_orbitals": [{"eV": 3.56, "spin": "both", "filling": 0.0, "share_on_the_near_atoms": 0.53, "largest_shares": {"Si176": 0.25, "O255": 0.07, "O265": 0.07, "O245": 0.06}}, {"eV": 4.42, "spin": "both", "filling": 0.0, "share_on_the_near_atoms": 0.87, "largest_shares": {"Si176": 0.45, "O265": 0.11, "O255": 0.1, "O245": 0.1}}], "included_correction_for_periodic_images_eV": 0.74, "near_atoms_angstrom": {"Si176": [-0.59, -1.39, 1.22], "O245": [-0.01, -2.33, 0.11], "O265": [0.41, -0.84, 2.29], "O249": [-0.97, 1.86, -1.43], "Si166": [0.45, 2.31, -0.97], "O241": [1.69, 1.35, -1.38], "O255": [-2.09, -0.98, 1.15], "O251": [0.44, 2.85, 0.51], "O209": [1.77, 1.34, 2.09], "O264": [-2.95, 1.42, 1.01], "Si170": [1.72, -0.01, 2.97], "Si179": [-3.46, -0.07, 0.73], "Si194": [1.17, -3.47, -0.24], "Si174": [1.61, 2.86, 1.65], "O228": [2.49, -2.74, -0.72], "O213": [-3.74, -0.34, -0.85], "Si191": [-1.99, 3.04, -1.96], "O243": [1.1, 3.53, -2.05]}}, "change of HSE06's formation energy in a cell of twice the area, eV": -0.14}, {"charge": "+1", "formation_energy_eV": {"HSE06": 4.81, "HISS": 4.83, "r²SCAN": 5.44}, "in_HSE06": {"net_spin_moment_mu_B": 1, "atoms": [{"atom": "Si166", "bonds_angstrom": {"O249": 1.57, "O251": 1.591, "O241": 1.597}, "bond_angles_degrees": [111.9, 113.1, 114.4], "iao_charge": 1.56, "iao_charge_in_the_clean_stack": 1.83}, {"atom": "Si176", "bonds_angstrom": {"O245": 1.579, "O265": 1.591, "O255": 1.591}, "bond_angles_degrees": [113.3, 115.2, 120.3], "iao_charge": 1.66, "iao_charge_in_the_clean_stack": 1.86}], "distances_across_the_defect_angstrom": {"Si166–Si176": 2.82}, "largest_move_of_a_host_atom_angstrom": {"within 5 Å": 0.58, "beyond": 0.19}, "hirshfeld_spins": {"Si166": 0.35, "Si176": 0.27, "O251": 0.08, "O265": 0.06}, "hyperfine_couplings_MHz": [{"atom": "Si166", "isotope": "Si-29", "isotropic": -320.1, "principal_values": [-381.2, -289.8, -289.2]}, {"atom": "Si176", "isotope": "Si-29", "isotropic": -163.0, "principal_values": [-199.7, -144.7, -144.5]}, {"atom": "O245", "isotope": "O-17", "isotropic": -40.8, "principal_values": [-58.9, -31.9, -31.6]}, {"atom": "O251", "isotope": "O-17", "isotropic": -30.3, "principal_values": [-58.1, -16.6, -16.2]}], "localised_orbitals": [{"eV": -1.39, "spin": "up", "filling": 1.0, "share_on_the_near_atoms": 0.61, "largest_shares": {"Si166": 0.18, "Si176": 0.13, "O251": 0.07, "O265": 0.06}}, {"eV": 1.31, "spin": "down", "filling": 0.0, "share_on_the_near_atoms": 0.96, "largest_shares": {"Si166": 0.32, "Si176": 0.26, "O251": 0.08, "O265": 0.07}}], "included_correction_for_periodic_images_eV": 0.22, "near_atoms_angstrom": {"Si176": [-0.39, -0.91, 0.9], "Si166": [0.26, 1.4, -0.59], "O245": [0.09, -2.08, -0.04], "O265": [0.54, -0.61, 2.15], "O255": [-1.98, -0.83, 1.04], "O249": [-1.03, 1.64, -1.44], "O251": [0.35, 2.39, 0.65], "O241": [1.59, 1.32, -1.47], "O209": [2.1, 1.47, 2.27], "Si170": [1.83, 0.05, 2.97], "Si179": [-3.42, -0.07, 0.71], "O264": [-3.04, 1.45, 1.04], "Si194": [1.1, -3.36, -0.32], "Si174": [1.62, 2.84, 1.61], "O228": [2.51, -2.8, -0.78], "O213": [-3.76, -0.29, -0.87], "Si191": [-1.87, 2.96, -1.95]}}, "change of HSE06's formation energy in a cell of twice the area, eV": -0.01, "higher_forms_without_the_electronic_search": {"r²SCAN": [{"eV_higher": 0.47, "net_spin_moment_mu_B": 1, "new_bonds_angstrom": {"Si166–O243": 1.83}}, {"eV_higher": 0.67, "net_spin_moment_mu_B": 1, "new_bonds_angstrom": {"Si166–O243": 1.8}}]}}, {"charge": "0", "formation_energy_eV": {"HSE06": 4.95, "HISS": 5.37, "r²SCAN": 5.13}, "in_HSE06": {"net_spin_moment_mu_B": 0, "atoms": [{"atom": "Si166", "bonds_angstrom": {"O249": 1.604, "O251": 1.633, "O241": 1.644, "Si176": 2.387}, "bond_angles_degrees": [105.2, 105.3, 106.3, 108.4, 110.5, 120.2], "iao_charge": 1.34, "iao_charge_in_the_clean_stack": 1.83}, {"atom": "Si176", "bonds_angstrom": {"O245": 1.614, "O265": 1.643, "O255": 1.644, "Si166": 2.387}, "bond_angles_degrees": [106.4, 106.9, 108.6, 110.8, 112.0, 112.1], "iao_charge": 1.44, "iao_charge_in_the_clean_stack": 1.86}], "distances_across_the_defect_angstrom": {"Si166–Si176": 2.39}, "new_bonds_angstrom": {"Si166–Si176": 2.39}, "largest_move_of_a_host_atom_angstrom": {"within 5 Å": 0.6, "beyond": 0.2}, "localised_orbitals": [{"eV": -0.36, "spin": "both", "filling": 1.0, "share_on_the_near_atoms": 0.9, "largest_shares": {"Si166": 0.23, "Si176": 0.19, "O251": 0.11, "O265": 0.1}}], "included_correction_for_periodic_images_eV": 0.0, "near_atoms_angstrom": {"Si176": [-0.32, -0.73, 0.73], "Si166": [0.21, 1.24, -0.49], "O245": [0.09, -2.08, -0.06], "O265": [0.54, -0.67, 2.14], "O255": [-1.94, -0.83, 1.01], "O249": [-1.01, 1.66, -1.44], "O241": [1.55, 1.28, -1.46], "O251": [0.38, 2.48, 0.56], "O209": [2.05, 1.47, 2.25], "Si170": [1.78, 0.03, 2.92], "Si179": [-3.36, -0.1, 0.71], "Si194": [1.07, -3.33, -0.32], "O264": [-3.05, 1.45, 1.04], "Si174": [1.59, 2.84, 1.57], "O213": [-3.75, -0.28, -0.88], "O228": [2.52, -2.83, -0.78], "Si191": [-1.83, 2.95, -1.93]}}, "change of HSE06's formation energy in a cell of twice the area, eV": 0.01}], "to_add_to_HSE06's_formation_energies_eV": {"with O from amorphous SiO₂ that is in equilibrium with the element Si": -4.29}, "agreement_of_the_functionals": {"formation_energies_of_one_sign": "3 of 3"}, "run_times": ["r²SCAN relaxation in our DFT code, 10 runs (268 to 269 atoms): 61 to 670 s each on 16 vCPUs (AMD EPYC, Intel Xeon, Intel Xeon 6975P-C).", "search of the defect's forms with the learned potential PET-MAD, 2 runs (268 atoms): 164 to 351 s each on 16 vCPUs (AMD EPYC, Intel Xeon).", "r²SCAN single point with a search for lower states in our DFT code, 4 runs (268 to 269 atoms): 144 to 1,026 s each on 16 vCPUs (AMD EPYC, AMD EPYC 9755).", "r²SCAN rough single points on the proposed forms in our DFT code, 4 runs (268 atoms): 105 to 196 s each on 16 vCPUs (AMD EPYC, Intel Xeon).", "relaxations with a learned potential, and not DFT, 6 runs (268 atoms): 6 to 9 s each on one shared H100.", "r²SCAN relaxation in our DFT code, 6 runs (268 to 269 atoms): 13 to 30 s each on one H100.", "HSE06 relaxation in our DFT code (269 atoms): 459 s on 16 vCPUs (AMD EPYC).", "HSE06 single point with a search for lower states in our DFT code (269 atoms): 43 s on one H200.", "HSE06 relaxation in our DFT code, 6 runs (268 to 537 atoms): 18 to 98 s each on one H100.", "HSE06 single point with a search for lower states in our DFT code, 5 runs (268 atoms): 42 to 84 s each on one H100.", "HISS single point with a search for lower states in our DFT code, 3 runs (268 atoms): 57 to 84 s each on one H100.", "HISS single point with a search for lower states in our DFT code (269 atoms): 66 s on one H200.", "TASK single point with a search for lower states in our DFT code, 3 runs (268 atoms): 13 to 19 s each on one H100.", "TASK single point with a search for lower states in our DFT code (269 atoms): 142 s on 16 vCPUs (AMD EPYC).", "HSE06 relaxation in our DFT code (538 atoms): 42 s on one H200."]}